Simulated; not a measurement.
{"formula": "Au6ZnSb", "space_group": "C2/m", "property": "electric field gradients and quadrupole couplings", "method": {"name": "r²SCAN", "program": "dft", "known_error": "These runs use's own PAW data, which differ from the ground state's."}, "notes": ["The gradients are for atoms at rest. Vzz is the tensor's principal value of largest size. A coupling is the size of eQVzz/h, for the isotope's tabulated quadrupole moment Q (Stone, IAEA, INDC(NDS)-0833, 2021). A site's number counts its element's sites in the structure's order.", "Spin–orbit coupling is left out, which can move the gradients at and beside Au and Sb. In our tests it moved some heavy elements' by next to nothing, and Bi's in Bi₂Se₃ by over half."], "caution": "Some of these results are doubtful; see the notes after them.", "structure": {"cell": {"a": 7.344, "b": 7.166, "c": 6.635, "beta": 121.89}, "sites": [["Au", "4i", 0.2808, 0, 0.4672], ["Au", "8j", 0.1016, 0.2166, 0.7504], ["Zn", "2a", 0, 0, 0], ["Sb", "2b", 0, 0.5, 0]], "relaxed_in": "r²SCAN", "starting_structure": "a calculated one from the Alexandria database"}, "values": {"sites": {"Au1": {"Vzz_1e21_V_per_m2": -9.6, "asymmetry": 0.93, "Vzz_axis": "at 49° to its shortest bond (to Zn)", "isotope": "197Au", "quadrupole_coupling_size_MHz": 127, "highest_NQR_line_MHz": 72.1}, "Au2": {"Vzz_1e21_V_per_m2": 12.8, "asymmetry": 0.62, "Vzz_axis": "at 73° to its shortest bond (to Zn)", "isotope": "197Au", "quadrupole_coupling_size_MHz": 169, "highest_NQR_line_MHz": 90.0}, "Zn": {"Vzz_1e21_V_per_m2": -7.06, "asymmetry": 0.21, "isotope": "67Zn", "quadrupole_coupling_size_MHz": 20.8, "highest_NQR_line_MHz": 6.19}, "Sb": {"Vzz_1e21_V_per_m2": -6.28, "asymmetry": 0.35, "isotope": "121Sb", "quadrupole_coupling_size_MHz": 82.4, "highest_NQR_line_MHz": 24.2}}}, "ground_state": {"method": "r²SCAN", "program": "dft", "energy_above_hull_meV_per_atom": 79, "magnetic_order": "none"}, "notes_on_the_results": {"notes": ["By Löwdin's projections in the DFT code, Au1's d orbitals hold 9.77 electrons, and dxy + dx²−y² − (dxz + dyz)/2 − dz² is +0.01, with z along the axis of Vzz; Au2's d orbitals hold 9.75 electrons, and dxy + dx²−y² − (dxz + dyz)/2 − dz² is +0.02, with z along the axis of Vzz. These counts move charge from anions to cations, so they compare only between sites with like neighbours, and to about 0.03 electron. A positive imbalance makes Vzz more positive, but uneven p orbitals, which aren't counted, often outweigh it.", "The gradient at Au1 and Au2 is less sure than the known error says. Those of linear gold(I) were 11 to 38% too small, and those of square-planar gold(III) up to 1.9 mm/s off, most of all where the measured one is near zero.", "At Zn and Sb, a coarser mesh of k-points may change the gradient by up to a quarter, or by 0.04 × 10²¹ V/m² where it is small.", "Where the asymmetry is near 1, Vzz's sign and axis say little.", "The remaining notes are on the crystal's structure and ground state.", "The crystal's relaxation moved far from the starting structure."]}, "run_times": {"this_property": ["r²SCAN single point with electric field gradients (8 atoms, 2,873 k-points): 86 s on 16 vCPUs (Intel Xeon).", "r²SCAN single point with electric field gradients on a coarser k-mesh as a check (8 atoms, 1,350 k-points): 2.6 min on 4 vCPUs (Intel Xeon).", "r²SCAN single point (8 atoms, 600 k-points): 19 s on 16 vCPUs (AMD EPYC).", "Together these used 39 vCPU-minutes."]}}